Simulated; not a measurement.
{"formula": "Mg3Ir", "space_group": "Pnma", "property": "electric field gradients and quadrupole couplings", "method": {"name": "r²SCAN", "program": "dft", "known_error": "These runs use's own PAW data, which differ from the ground state's."}, "notes": ["The gradients are for atoms at rest. Vzz is the tensor's principal value of largest size. A coupling is the size of eQVzz/h, for the isotope's tabulated quadrupole moment Q (Stone, IAEA, INDC(NDS)-0833, 2021). A site's number counts its element's sites in the structure's order.", "Spin–orbit coupling is left out, which can move the gradients at and beside Ir. In our tests it moved some heavy elements' by next to nothing, and Bi's in Bi₂Se₃ by over half."], "caution": "Some of these results are doubtful; see the notes after them.", "structure": {"cell": {"a": 7.478, "b": 8.05, "c": 5.021}, "sites": [["Mg", "4c", 0.0221, 0.25, 0.0789], ["Mg", "8d", 0.1702, 0.0668, 0.5919], ["Ir", "4c", 0.367, 0.25, 0.9336]], "relaxed_in": "r²SCAN", "starting_structure": "a calculated one from the Alexandria database"}, "values": {"sites": {"Mg1": {"Vzz_1e21_V_per_m2": 2.93, "asymmetry": 0.63, "isotope": "25Mg", "quadrupole_coupling_size_MHz": 14.1, "highest_NQR_line_MHz": 3.96}, "Mg2": {"Vzz_1e21_V_per_m2": 2.37, "asymmetry": 0.79, "isotope": "25Mg", "quadrupole_coupling_size_MHz": 11.4, "highest_NQR_line_MHz": 3.13}, "Ir": {"Vzz_1e21_V_per_m2": -5.51, "asymmetry": 0.66, "Vzz_axis": "at 87° to its shortest bond (to Mg)", "isotope": "191Ir", "quadrupole_coupling_size_MHz": 109, "highest_NQR_line_MHz": 58.1}}}, "ground_state": {"method": "r²SCAN", "program": "dft", "energy_above_hull_meV_per_atom": 24, "magnetic_order": "none"}, "notes_on_the_results": {"notes": ["By Löwdin's projections in the DFT code, Ir's d orbitals hold 8.91 electrons, and dxy + dx²−y² − (dxz + dyz)/2 − dz² is 0.00, with z along the axis of Vzz. These counts move charge from anions to cations, so they compare only between sites with like neighbours, and to about 0.03 electron. A positive imbalance makes Vzz more positive, but uneven p orbitals, which aren't counted, often outweigh it.", "The gradient at Ir is less sure than the known error says.", "At Mg1 and Mg2, a coarser mesh of k-points may change the gradient by up to a quarter, or by 0.04 × 10²¹ V/m² where it is small.", "The remaining notes are on the crystal's structure and ground state.", "Started from a learned potential's guess instead, DFT relaxes the crystal into another form, with space group P6_3/mmc and 18.40 Å³ per atom, which is 9 meV per atom lower.", "The crystal lies 24 meV per atom above another structure of this formula, one from the Materials Project in space group P6_3cm."]}, "run_times": {"this_property": ["r²SCAN single point with electric field gradients (16 atoms, 648 k-points): 90 s on 4 vCPUs (Intel Xeon).", "r²SCAN single point with electric field gradients on a coarser k-mesh as a check (16 atoms, 300 k-points): 95 s on 4 vCPUs (Intel Xeon).", "r²SCAN single point (16 atoms, 300 k-points): 11 s on 16 vCPUs (AMD EPYC).", "Together these used 15 vCPU-minutes."]}}